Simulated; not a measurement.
{"formula": "NiIr2F9", "space_group": "P321", "property": "Bader charges", "method": {"name": "r²SCAN+U (U = 2.4 eV on Ni), with Bader's analysis of the density", "program": "our DFT code", "known_error": "In our tests on over 100 crystals, our DFT code's and VASP's mean charges of an element differed by 0.01 e in the median, and by about 0.3 e at most, in perchlorates, where our DFT code's match a calculation with all the electrons."}, "notes": ["A Bader charge is not an oxidation state: in a salt it's usually smaller, and in an alloy it also counts how the atoms share the space.", "Our own script averages the atoms' charges, and gives any maximum of the density on a bond between two like atoms of a non-metal or metalloid to those atoms.", "Electrons between the atoms, as in an electride, count as an atom's unless the density has a maximum there.", "The values leave out spin–orbit coupling.", "The remaining notes are on the crystal's structure and ground state.", "r²SCAN+U can choose the wrong magnetic order, or give one to a crystal that really has none."], "caution": "The crystal's structure or ground state is in some doubt; see the notes after the results.", "values": {"mean_charges_e": {"Ni": 1.56, "Ir": 2.0, "F": -0.62}, "mean_basin_volumes_Å3": {"Ni": 9.8, "Ir": 12.8, "F": 13.1}}, "structure": {"cell": {"a": 4.969, "c": 7.185}, "sites": [["Ni", "1a", 0, 0, 0], ["Ir", "2d", "1/3", "2/3", 0.3376], ["F", "3f", 0.6522, 0, 0.5], ["F", "6g", 0.0382, 0.3358, 0.1769]], "relaxed_in": "r²SCAN+U (U = 2.4 eV on Ni)", "starting_structure": "a calculated one, made by putting other elements into a structure from the Materials Project or the Crystallography Open Database and relaxing it with the learned potential PET-OMat"}, "ground_state": {"method": "r²SCAN+U", "program": "our DFT code", "energy_above_hull_meV_per_atom": 56, "magnetic_order": "ferrimagnetic"}, "notes_on_the_results": {"notes": ["The remaining notes are on the crystal's structure and ground state.", "The ground state's Fermi level lies about 0.2 eV below a gap of about 1.9 eV, with 1 hole between them for every 12 atoms.", "The crystal comes out as a metal with its U, which suits insulators: a U favours moments, and an order of charges or orbitals that would open a gap can be missed.", "Spin–orbit coupling takes the ground state's density of states at the Fermi level from 0.28 to 0.44 per eV per atom."]}, "run_times": {"this_property": ["Our DFT code, r²SCAN+U single point with Bader charges (12 atoms, 800 k-points, spin-polarised): 35 s on 16 vCPUs (AMD EPYC)."]}}